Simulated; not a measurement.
{"formula": "Y2IrPdAl4", "space_group": "Amm2", "property": "plasma frequency and Fermi velocity", "method": {"name": "r²SCAN", "program": "The DFT code and BoltzTraP2 26.3.1", "known_error": "In our tests on 28 metals, its plasma frequencies missed the measured ones by 13% in the median and were mostly too high, most of all in the magnets Fe and FeSn, at 1.7 and 2.6 times the measured."}, "notes": ["BoltzTraP2 interpolated the bands from 630 irreducible k-points. The sums over the Fermi surface are at 300 K, without spin–orbit coupling. The plasma frequency is Drude's, unscreened. All electrons are taken to have one mean free path λ, which isn't calculated. Correlations that make electrons heavier are left out."], "structure": {"cell": {"a": 7.024, "b": 4.201, "c": 10.33}, "sites": [["Y", "2a", 0, 0, 0], ["Y", "2b", 0.5, 0, 0.131], ["Ir", "2a", 0, 0, 0.2783], ["Pd", "2b", 0.5, 0, 0.8519], ["Al", "4c", 0.1929, 0, 0.7197], ["Al", "4c", 0.3032, 0, 0.4123]], "relaxed_in": "r²SCAN", "starting_structure": "a calculated one from the Open Quantum Materials Database"}, "values": {"plasma_frequency_eV": 3.8, "rms_fermi_velocity_1e5_m_per_s": 4.19, "resistivity_times_mean_free_path_1e-16_ohm_m2": 15.8, "lowest_plasma_frequency_eV": 3.02, "highest_plasma_frequency_eV": 4.64, "resistivity_times_mean_free_path_along_best_axis_1e-16_ohm_m2": 11.4, "resistivity_times_mean_free_path_along_worst_axis_1e-16_ohm_m2": 22.7}, "ground_state": {"method": "r²SCAN", "program": "dft", "energy_above_hull_meV_per_atom": 28, "magnetic_order": "none"}, "notes_on_the_results": {"notes": ["The plasma frequency is 4.64 eV along b, 3.57 along c and 3.02 along a, with a root mean square of 3.80. On their own k-mesh, these sums have 0.60 states per eV and atom at the Fermi level.", "The resistivity times λ is 11.4 × 10⁻¹⁶ Ω m² along b, 17.4 along c and 22.7 along a, with a harmonic mean of 15.8."]}, "run_times": {"this_property": ["r²SCAN single point with band energies (8 atoms, 288 k-points, bands at 102 k-points): 24 s on 4 vCPUs (AMD EPYC).", "r²SCAN single point with band energies, 4 runs (8 atoms, 288 k-points): from 10 s (bands at 228 k-points) to 16 s (bands at 320 k-points) on 16 vCPUs (AMD EPYC), summing to 57 s.", "BoltzTraP2, band interpolation and Boltzmann transport, 3 runs (8 atoms, 5 bands): from 5 s (102 irreducible k-points) to 7 s (630 irreducible k-points) on 4 vCPUs (AMD EPYC), summing to 18 s.", "Together these used 18 vCPU-minutes."]}}